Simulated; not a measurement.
{"formula": "DyNiP", "space_group": "P6_3/mmc", "property": "orbital make-up of the electronic states", "method": {"name": "r²SCAN, with Löwdin's projections of the states", "program": "our DFT code", "known_error": "In our tests on 61 crystals, our DFT code and VASP agreed within 0.05 eV on a centre and 1 point on a share nine times in ten, but another choice of orbitals often changes a share by 10 to 60% of itself, and typically moves a centre by 0.1 eV, or by 0.3 for an early metal's d and 0.7 for a metal's p."}, "notes": ["Our DFT code projects the states on free atoms' orbitals, made orthogonal by Löwdin's method, and our own script averages over energy, so counts and shares are approximate.", "A shell's centre is the mean energy of the middle 80% of its filled states, over all its element's atoms, and its marks are the means around their 10% and 90% points. Its count includes its share of the bonds, so a formally empty shell has one too.", "Energies are from the Fermi level, and states are counted down to −12 eV, or −17 for Dy 5d and P 3p. A shell may have gaps between its marks, so its centre is a mean and needn't be a level. Weight in a distant band can pull a mark far out, and the centre too.", "Densities of states are of both spins, and are converged to about 5%, except beside narrow peaks and in dips. Those at the Fermi level are averaged over about 0.1 eV, so beside a steep edge they take in its tail.", "The rest of the states lies in shells that aren't named, such as most elements' outer s, or in no orbital, as between the atoms. Most metals' empty p shells aren't projected on, so their neighbours' counts and shares take in part of that weight.", "The d shell of Dy is wide enough to take in part of the neighbours' states, so its weight in the filled states and at the Fermi level can be too high.", "The remaining notes are on the crystal's structure and ground state.", "Dy is calculated as trivalent, with its 4f electrons held in the core, so their moment and levels are left out. Its PAW file is pslibrary's, regenerated with an added f projector that was set by agreement with VASP."], "values": {"filled_shells": {"Dy 5d": {"electrons_per_atom": 2.2, "centre_eV": null, "lower_mark_eV": null, "upper_mark_eV": -0.5}, "Ni 3d": {"electrons_per_atom": 8.9, "centre_eV": -2.08, "lower_mark_eV": -4.0, "upper_mark_eV": -0.9}, "P 3p": {"electrons_per_atom": 3.9, "centre_eV": -3.95, "lower_mark_eV": -5.7, "upper_mark_eV": -1.0}}, "states_at_the_fermi_level_per_eV_per_atom": 0.46, "mean_states_per_eV_per_atom_in_ranges_from_the_fermi_level": {"−1.5 to 0 eV": 0.84, "−0.3 to 0 eV": 0.42, "0 to 0.3 eV": 0.47, "0 to 1.5 eV": 0.4}, "shares_at_the_fermi_level_percent": {"Dy 5d": 49, "Ni 3d": 25, "P 3p": 12, "the rest": 14}, "states_at_the_fermi_level_per_eV_per_atom_of_its_element": {"Dy 5d": 0.67, "Ni 3d": 0.35, "P 3p": 0.17}}, "structure": {"cell": {"a": 3.872, "c": 15.427}, "sites": [["Dy", "2a", 0, 0, 0], ["Dy", "2b", 0, 0, 0.25], ["Ni", "4f", "1/3", "2/3", 0.1284], ["P", "4f", "1/3", "2/3", 0.623]], "relaxed_in": "r²SCAN", "starting_structure": "a calculated one from the Materials Project"}, "ground_state": {"method": "r²SCAN", "program": "our DFT code", "energy_above_hull_meV_per_atom": 0, "magnetic_order_without_4f_moments": "none"}, "notes_on_the_results": {"notes": ["Part of Dy 5d lies far down, among the s bands, which pull its lower mark down to −8.8 eV, and can pull its centre too, which comes out at −3.05 eV, so neither is given as a value.", "Within 1.5 eV of the Fermi level the density of states, per eV and atom and averaged over about 0.1 eV, is highest (1.31) at −1.40 eV. It stays above half of that from −2.68 to −0.63 eV, which reaches beyond those 1.5 eV. Within 1.5 eV of the Fermi level it is lowest (0.21) at the upper end of that range."]}, "run_times": {"this_property": ["Our DFT code, r²SCAN single point with density of states (12 atoms, 363 k-points, 2,000-point k-mesh for the density of states): 20 s on 16 vCPUs (AMD EPYC)."]}}